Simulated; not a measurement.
{"formula": "La2Ni3AgSi4", "space_group": "P-4m2", "property": "electric field gradients and quadrupole couplings", "method": {"name": "r²SCAN", "program": "our DFT code", "known_error": "In our tests on 74 crystals, 83 quadrupole couplings of various elements lay typically 10% from the measured ones, and within 25% four times in five, though small ones can be far off."}, "notes": ["The gradients are for atoms at rest. Vzz is the tensor's principal value of largest size. A coupling is the size of eQVzz/h, for the isotope's tabulated quadrupole moment Q (Stone, IAEA, INDC(NDS)-0833, 2021). A site's number counts its element's sites in the structure's order."], "caution": "Some of these results are doubtful; see the notes after them.", "structure": {"cell": {"a": 4.148, "c": 9.836}, "sites": [["La", "2g", 0, 0.5, 0.2586], ["Ni", "1a", 0, 0, 0], ["Ni", "2g", 0, 0.5, 0.6143], ["Ag", "1b", 0.5, 0.5, 0], ["Si", "1c", 0.5, 0.5, 0.5], ["Si", "1d", 0, 0, 0.5], ["Si", "2g", 0, 0.5, 0.8575]], "relaxed_in": "r²SCAN", "starting_structure": "a guess, made by putting other elements into a known structure and scaling its cell"}, "values": {"sites": {"La": {"Vzz_1e21_V_per_m2": 4.88, "asymmetry": 0.29, "Vzz_axis": "along c (towards a neighbouring Ni)", "isotope": "139La", "quadrupole_coupling_size_MHz": 24.3, "highest_NQR_line_MHz": 5.16}, "Ni1": {"Vzz_1e21_V_per_m2": -1.0, "asymmetry": 0.0, "isotope": "61Ni", "quadrupole_coupling_size_MHz": 3.91, "highest_NQR_line_MHz": 1.95}, "Ni2": {"Vzz_1e21_V_per_m2": -0.99, "asymmetry": 0.0, "isotope": "61Ni", "quadrupole_coupling_size_MHz": 3.88, "highest_NQR_line_MHz": 1.94}, "Ag": {"Vzz_1e21_V_per_m2": -1.24, "asymmetry": 0.0}, "Si1": {"Vzz_1e21_V_per_m2": -3.7, "asymmetry": 0.0}, "Si2": {"Vzz_1e21_V_per_m2": -3.75, "asymmetry": 0.0}, "Si3": {"Vzz_1e21_V_per_m2": -0.64, "asymmetry": 0.92}}}, "ground_state": {"method": "r²SCAN", "program": "our DFT code", "energy_above_hull_meV_per_atom": 49, "magnetic_order": "none"}, "notes_on_the_results": {"notes": ["The gradient at Ni1 and Ni2 is less sure than the known error says. In our repeats of gradients over 0.3 × 10²¹ V/m² that passed our other checks, our DFT code's and VASP's sizes differed by over a quarter at 17 of 48 sites of Ni and 12 of 44 of Ir, against 4% of all others.", "At Ni1, Ni2, Ag, Si1, Si2 and Si3, a coarser mesh of k-points may change the gradient by up to a quarter, or by 0.04 × 10²¹ V/m² where it is small.", "Where the asymmetry is near 1, Vzz's sign and axis say little."]}, "run_times": {"this_property": ["Our DFT code, r²SCAN single point with electric field gradients, 2 runs (10 atoms): 17 s (1,152 k-points) and 24 s (2,352 k-points) on 16 vCPUs (AMD EPYC)."]}}